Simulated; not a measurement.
{"formula": "Hf5MoRu4", "space_group": "P4/mmm", "property": "relaxed structure and formation energy", "method": {"name": "r²SCAN", "program": "dft", "known_error": "On alloys and other crystals with few anions or none in our tests, it missed measured formation enthalpies by 0.05 eV per atom and volumes by 1.5% on average. Its competing phases and elements may have used any of our builds. Put on one zero, their energies agreed within 0.13 meV per atom in nine of ten, but about one magnetic run in fifty ended in another state."}, "notes": ["A learned potential took the relaxation's first steps, and DFT finished it. No distortion of lower symmetry was looked for, except any that an order of spins or orbitals brings, so the crystal may be unstable against one.", "The values with spin–orbit coupling rest on a further run, with no atom moved. All the others leave it out.", "The hull is built from a list of measured and predicted phases of these elements, in the same method. Most of those were relaxed by a learned potential and then loosely by DFT, which in a few left the potential's cell as it was.", "In our tests the cohesive energies of 22 transition metals missed by 0.4 eV per atom on average, and a compound carries its elements' errors in proportion.", "The states at the Fermi level are averaged over about 0.1 eV.", "A label such as Hf1 counts that element's sites, in the structure's order.", "The formation energy is relative to hcp Hf, bcc Mo and hcp Ru.", "Our list of phases has no other structure of this formula, so none was compared."], "structure": {"cell": {"a": 3.236, "c": 16.343}, "sites": [["Hf", "1a", 0, 0, 0], ["Hf", "2g", 0, 0, 0.1986], ["Hf", "2g", 0, 0, 0.3968], ["Mo", "1d", 0.5, 0.5, 0.5], ["Ru", "2h", 0.5, 0.5, 0.0983], ["Ru", "2h", 0.5, 0.5, 0.2948]], "relaxed_in": "r²SCAN", "before_relaxation": {"source": "a calculated one from the Alexandria database", "space_group": "P4/mmm", "cell": {"a": 3.247, "c": 16.424}, "sites": [["Hf", "1a", 0, 0, 0], ["Hf", "2g", 0, 0, 0.199], ["Hf", "2g", 0, 0, 0.3972], ["Mo", "1d", 0.5, 0.5, 0.5], ["Ru", "2h", 0.5, 0.5, 0.0984], ["Ru", "2h", 0.5, 0.5, 0.2948]]}}, "values": {"formation_energy_eV_per_atom": -0.688, "energy_above_hull_meV_per_atom": 28, "cohesive_energy_eV_per_atom": 6.95, "band_gap_eV": 0.0, "states_at_fermi_level_per_eV_per_atom": 0.42, "unenhanced_sommerfeld_coefficient_mJ_per_K2_per_mol_of_atoms": 0.99, "density_g_per_cm3": 13.51, "volume_Å3_per_atom": 17.12, "magnetic_order": "none", "formation_energy_with_spin_orbit_eV_per_atom": -0.697, "band_gap_with_spin_orbit_eV": 0.0, "states_at_fermi_level_with_spin_orbit_per_eV_per_atom": 0.42, "dimensions_of_bonding": 3, "is_polar": false, "nearest_neighbours_Å": {"Hf–Ru": 2.78, "Hf–Mo": 2.84}, "neighbours": {"Hf1": "8 Ru at 2.80 Å and 6 Hf (4 at 3.24 and 2 at 3.25 Å)", "Hf2": "8 Ru (4 at 2.78 and 4 at 2.81 Å) and 6 Hf (5 at 3.24 and 1 at 3.25 Å)", "Hf3": "4 Ru at 2.83 Å, 4 Mo at 2.84 Å and 6 Hf (5 at 3.24 and 1 at 3.37 Å)", "Mo": "8 Hf at 2.84 Å and 4 Mo at 3.24 Å", "Ru1": "8 Hf (4 at 2.80 and 4 at 2.81 Å) and 6 Ru (2 at 3.21 and 4 at 3.24 Å)", "Ru2": "8 Hf (4 at 2.78 and 4 at 2.83 Å) and 5 Ru (1 at 3.21 and 4 at 3.24 Å)"}, "shortest_distances_of_other_pairs_Å": {"Mo–Ru": 3.35}, "lowest_mixture_of_other_formulas": [{"formula": "HfRu", "space_group": "Pm-3m", "share_of_atoms": 0.8, "formation_energy_eV_per_atom": -0.864, "structure_is_from": "the Materials Project"}, {"formula": "HfMo2", "space_group": "Fd-3m", "share_of_atoms": 0.15, "formation_energy_eV_per_atom": -0.166, "structure_is_from": "the Materials Project"}, {"formula": "Hf", "share_of_atoms": 0.05}], "energy_above_that_mixture_meV_per_atom": 28}, "notes_on_the_results": {"notes": ["No lower state came from starting with parallel or opposed spins."]}, "run_times": {"relaxation_and_ground_state": ["The learned potential PET-MAD, first guess at the structure, which DFT may not use (10 atoms): 12 s on 4 vCPUs (Intel Xeon).", "r²SCAN single point, 6 runs (10 atoms): from 22 s (50 k-points, spin-polarised) to 45 s (256 k-points, spin-polarised, light settings) on 4 vCPUs (Intel Xeon), summing to 3.2 min.", "r²SCAN single point, 4 runs (20 atoms, 128 k-points, spin-polarised, light settings): 16 to 22 s each on 16 vCPUs, summing to 76 s.", "r²SCAN relaxation, 2 runs (10 atoms): 15 s (256 k-points, 5 steps) and 16 s (484 k-points, 4 steps) on 16 vCPUs (Intel Xeon).", "r²SCAN single point with band energies (10 atoms, 288 k-points, bands at 141 k-points): 21 s on 16 vCPUs (Intel Xeon).", "r²SCAN single point with density of states (10 atoms, 100 k-points, 800-point k-mesh for the density of states): 27 s on 4 vCPUs (Intel Xeon).", "r²SCAN+SOC single point with density of states (10 atoms, 100 k-points, 800-point k-mesh for the density of states): 36 s on 16 vCPUs (Intel Xeon).", "Together these used 59 vCPU-minutes."]}}